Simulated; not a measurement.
{"formula": "Ba3NiNb2O9", "space_group": "P-3m1", "property": "altermagnetism and spin splitting", "method": {"name": "r²SCAN+U (U = 2.4 eV on Ni)", "program": "dft", "known_error": "Its classing of a given order agreed with a second analysis for all 137 antiferromagnets in our tests, so it is as sure as the calculated order and structure."}, "notes": ["These values belong to the calculated collinear order, which may well not be the real one, and another order would have others.", "The remaining notes are on the crystal's structure and ground state.", "In our tests on oxides of divalent Mn or Ni, the gap in r²SCAN with a U was mostly too narrow, by up to 1.8 eV.", "r²SCAN+U can choose the wrong magnetic order, or give one to a crystal that really has none."], "structure": {"cell": {"a": 5.767, "c": 7.084}, "sites": [["Ba", "1a", 0, 0, 0], ["Ba", "2d", "1/3", "2/3", 0.3356], ["Ni", "1b", 0, 0, 0.5], ["Nb", "2d", "1/3", "2/3", 0.8214], ["O", "3e", 0.5, 0, 0], ["O", "6i", 0.1714, 0.8286, 0.6741]], "relaxed_in": "r²SCAN+U (U = 2.4 eV on Ni)", "starting_structure": "a calculated one from the Open Quantum Materials Database"}, "values": {"is_altermagnet": false, "largest_spin_moment_within_a_sphere_μB": 1.73}, "measured": ["Measured: ordered moment 1.81 μB (for Ni, 2 K, neutron powder diffraction)."], "ground_state": {"method": "r²SCAN+U", "program": "dft", "energy_above_hull_meV_per_atom": 0, "magnetic_order": "antiferromagnetic"}, "notes_on_the_results": {"notes": ["In the calculated order, spins are opposed in 2/3 of the Ni–Ni pairs at 5.77 Å and in all at 7.08 Å. The real crystal's pattern can be another.", "It isn't an altermagnet, since a translation takes one spin's atoms to the other's, which makes the two spins' bands the same at every k-point. None of the orders that were searched is one."]}}